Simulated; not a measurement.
{"formula": "CaCu2GeS4", "space_group": "I-42m", "property": "spin–orbit splittings at the band edges", "method": {"name": "r²SCAN with spin–orbit coupling", "program": "dft", "known_error": "In our tests on 11 semiconductors with no atom heavier than tellurium, r²SCAN's split-off energies were typically 5% under the measured ones (in Carrier and Wei, arXiv:cond-mat/0403409), while its gaps are usually too narrow, and its spin splittings have had only one test against measurement (Sakano et al., arXiv:1205.3005)."}, "notes": ["The bands, and so the gap, were made self-consistent with spin–orbit coupling, with no atom moved.", "Coordinates of k are in the reciprocal axes of the conventional cell.", "The remaining notes are on the crystal's structure and ground state.", "r²SCAN puts Cu's and Ag's filled d levels too high, so such a compound's gap is typically 0.6 to 1.1 eV too narrow, and can close."], "structure": {"cell": {"a": 5.884, "c": 9.432}, "sites": [["Ca", "2a", 0, 0, 0], ["Cu", "4d", 0, 0.5, 0.25], ["Ge", "2b", 0, 0, 0.5], ["S", "8i", 0.2134, 0.2134, 0.3579]], "relaxed_in": "r²SCAN", "starting_structure": "a calculated one from the Alexandria database"}, "values": {"r²SCAN_gap_without_the_coupling_eV": 1.61, "r²SCAN_gap_with_the_coupling_eV": 1.61, "valence_top_at": "near k = (0.48, 0.48, 0)", "conduction_bottom_at": "zone-boundary point k = (0, 0, 1)", "valence_spin_splitting_meV": 10, "valence_spin_splitting_coefficient_α_eV_Å": 0.17, "conduction_spin_splitting_meV": 0, "conduction_spin_splitting_coefficient_α_eV_Å": "under 0.05"}, "ground_state": {"method": "r²SCAN", "program": "dft", "energy_above_hull_meV_per_atom": 65, "magnetic_order": "none"}, "notes_on_the_results": {"notes": ["Without the coupling, neither edge is a threefold level that lies clear of the other bands, so no split-off energy is given.", "Spins at the valence edge: the band's two branches lie 10 meV apart. The edge lies 0.031 Å⁻¹ from the zone-boundary point k = (0.5, 0.5, 0), where time reversal makes them meet, and under 1 meV higher than the band there. Near that point they part by 2αk, with a linear coefficient α of 0.17 eV Å along [1 1 0] and next to nothing across it. The spins keep mostly to one axis, along [1 −1 0]. Their component along it makes up 100% of their squared length, with each direction of k weighted by its splitting squared. The points that are equivalent to it, or nearly, have other axes, and over them all the share is 50%. Rashba's pattern makes up 54% of the spins' squared length, with the same weights.", "Spins at the conduction edge: the band's two branches lie within 1 meV of each other. Near the zone-boundary point k = (0, 0, 1) they have no splitting that is linear in k, or one with a coefficient under 0.05 eV Å. The fit gives about 0.005, which is too small to be resolved here."]}, "run_times": {"this_property": ["r²SCAN+SOC single point with band energies (8 atoms, 75 k-points, with a search for the band edges over many further k-points): 16 s on 16 vCPUs (AMD EPYC)."]}}